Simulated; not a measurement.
{"formula": "Na3Eu3Bi2Sb", "space_group": "P-62m", "property": "orbital make-up of the electronic states", "method": {"name": "r²SCAN+rVV10, with Löwdin's projections of the states", "program": "our DFT code", "known_error": "In our tests on 61 crystals, our DFT code and VASP agreed within 0.05 eV on a centre and 1 point on a share nine times in ten, but another choice of orbitals often changes a share by 10 to 60% of itself, and typically moves a centre by 0.1 eV, or by 0.3 for an early metal's d and 0.7 for a metal's p."}, "notes": ["Our DFT code projects the states on free atoms' orbitals, made orthogonal by Löwdin's method, and our own script averages over energy, so counts and shares are approximate.", "A shell's centre is the mean energy of the middle 80% of its filled states, over all its element's atoms, and its marks are the means around their 10% and 90% points. Its count includes its share of the bonds, so a formally empty shell has one too.", "Energies are from the valence-band top, and states are counted down to −12 eV, or −17 for Eu 5d, Bi 6s, Bi 6p, Sb 5s and Sb 5p. A shell may have gaps between its marks, so its centre is a mean and needn't be a level. Weight in a distant band can pull a mark far out, and the centre too.", "The shares of the highest filled and the lowest empty state are means over any states that are degenerate with them. Those within 0.3 eV can differ, since a flatter band nearby can outweigh that state.", "The rest of the states lies in shells that aren't named, such as most elements' outer s, or in no orbital, as between the atoms. Most metals' empty p shells aren't projected on, so their neighbours' counts and shares take in part of that weight.", "The d shell of Eu is wide enough to take in part of the neighbours' states, so its weight in the filled states can be too high.", "These states are calculated without spin–orbit coupling, which would split Bi 6p, Eu 4f and Sb 5p, and could mix or swap the make-up of the band edges.", "The remaining notes are on the crystal's structure and ground state.", "r²SCAN can make the volume of a compound of divalent Eu 5% too small.", "r²SCAN puts europium's filled 4f states too high, so the real gap may be much wider than r²SCAN's.", "The ground state's two gaps alone don't show whether spin–orbit coupling has inverted the bands.", "With spin–orbit coupling a gap in r²SCAN+rVV10 is usually too narrow, unless the bands are inverted, so it needn't be nearer the real one than the gap without.", "r²SCAN+rVV10 can choose the wrong magnetic order, or give one to a crystal that really has none."], "structure": {"cell": {"a": 8.167, "c": 4.85}, "sites": [["Na", "3f", 0.2392, 0, 0], ["Eu", "3g", 0.5858, 0, 0.5], ["Bi", "2c", "1/3", "2/3", 0], ["Sb", "1b", 0, 0, 0.5]], "relaxed_in": "r²SCAN+rVV10", "starting_structure": "a calculated one from the Open Quantum Materials Database"}, "values": {"filled_shells": {"Eu 5d": {"electrons_per_atom": 1.3, "centre_eV": null, "lower_mark_eV": null, "upper_mark_eV": -1.2}, "Eu 4f": {"electrons_per_atom": 7.0, "centre_eV": -0.18, "lower_mark_eV": -0.2, "upper_mark_eV": -0.1}, "Bi 6s": {"electrons_per_atom": 1.6, "centre_eV": -10.61, "lower_mark_eV": -10.8, "upper_mark_eV": -10.4}, "Bi 6p": {"electrons_per_atom": 4.0, "centre_eV": -2.05, "lower_mark_eV": -3.2, "upper_mark_eV": -1.3}, "Sb 5s": {"electrons_per_atom": 1.6, "centre_eV": -9.08, "lower_mark_eV": -9.2, "upper_mark_eV": -8.6}, "Sb 5p": {"electrons_per_atom": 4.3, "centre_eV": -2.15, "lower_mark_eV": -3.2, "upper_mark_eV": -1.4}}, "shares_within_0.3_eV_of_the_valence_band_top_percent": {"Eu 4f": 98, "Eu 5d": 1, "Bi 6p": 1}, "shares_within_0.3_eV_of_the_conduction_band_bottom_percent": {"Eu 5d": 78, "Bi 6p": 2, "Eu 4f": 2, "Bi 6s": 1, "Sb 5p": 1, "Sb 5s": 1, "the rest": 16}, "shares_of_the_highest_filled_state_percent": {"Eu 4f": 81, "Bi 6p": 15, "Eu 5d": 2, "Sb 5p": 1, "the rest": 1}, "shares_of_the_lowest_empty_state_percent": {"Eu 5d": 64, "Bi 6s": 5, "Eu 4f": 3, "Sb 5s": 2, "Bi 6p": 1, "the rest": 25}}, "ground_state": {"method": "r²SCAN+rVV10", "program": "our DFT code", "energy_above_hull_meV_per_atom": 2, "magnetic_order": "antiferromagnetic"}, "notes_on_the_results": {"notes": ["Part of Eu 5d lies far down, among the s bands, which pull its lower mark down to −9.1 eV, and can pull its centre too, which comes out at −2.67 eV, so neither is given as a value."]}, "run_times": {"this_property": ["Our DFT code, r²SCAN+rVV10 single point with density of states (18 atoms, 48 k-points, 384-point k-mesh for the density of states, spin-polarised): 50 s on 16 vCPUs (AMD EPYC)."]}}